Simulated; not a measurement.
{"formula": "NpBrClF", "space_group": "R3m", "property": "Bader charges", "method": {"name": "r²SCAN+rVV10, with Bader's analysis of the density", "program": "our DFT code", "known_error": "In our tests on over 100 crystals, our DFT code's and VASP's mean charges of an element differed by 0.01 e in the median, and by about 0.3 e at most, in perchlorates, where our DFT code's match a calculation with all the electrons."}, "notes": ["A Bader charge is not an oxidation state: in a salt it's usually smaller, and in an alloy it also counts how the atoms share the space.", "Our own script averages the atoms' charges, and gives any maximum of the density on a bond between two like atoms of a non-metal or metalloid to those atoms.", "The values leave out spin–orbit coupling.", "The remaining notes are on the crystal's structure and ground state.", "A partly filled 5f shell has several states in r²SCAN, and a calculation can end in one that is up to 0.1 eV per atom above the lowest, with another gap and another ranking of the magnetic orders.", "The ground state's moments on neptunium are the spins alone, without the orbital moments that spin–orbit coupling brings. The real moments on neptunium, and their order, may be quite different, or they may vanish.", "r²SCAN puts the filled 5f levels of neptunium too high and the empty ones too low, so the real gap may be much wider than r²SCAN's, as it was by 1.5 to 2 eV in our tests of three dioxides.", "With spin–orbit coupling a gap in r²SCAN+rVV10 is usually too narrow, so it needn't be nearer the real one than the gap without.", "r²SCAN+rVV10 can choose the wrong magnetic order, or give one to a crystal that really has none."], "caution": "The crystal's structure or ground state is in some doubt; see the notes after the results.", "structure": {"cell": {"a": 4.126, "c": 19.955}, "sites": [["Np", "3a", 0, 0, 0], ["Br", "3a", 0, 0, 0.4326], ["Cl", "3a", 0, 0, 0.2473], ["F", "3a", 0, 0, 0.668]], "relaxed_in": "r²SCAN+rVV10", "starting_structure": "a calculated one from the Alexandria database"}, "values": {"mean_charges_e": {"Np": 2.17, "Br": -0.66, "Cl": -0.71, "F": -0.8}, "mean_basin_volumes_Å3": {"Np": 19.4, "Br": 36.1, "Cl": 30.7, "F": 11.3}}, "ground_state": {"method": "r²SCAN+rVV10", "program": "our DFT code", "energy_above_hull_meV_per_atom": 17, "magnetic_order": "ferromagnetic", "kind_of_order_is_decided_in_this_method": false}, "notes_on_the_results": {"notes": ["The remaining notes are on the crystal's structure and ground state.", "The magnetic order is undecided, since the lowest states are too close to rank with confidence."]}, "run_times": {"this_property": ["Our DFT code, r²SCAN+rVV10 single point with Bader charges (4 atoms, 500 k-points, spin-polarised): 77 s on 4 vCPUs (Intel Xeon)."]}}